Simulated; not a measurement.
{"formula": "Cd(CH4N2S)2(SCN)2·2H2O", "space_group": "P-1", "property": "point defect", "of": {"defect": "S on O's site"}, "method": {"name": "r²SCAN+rVV10 supercell at one k-point, searched from several starting structures in PBEsol, relaxed in VASP, given its energies by single points in our DFT code, corrected for its size, and set against HSE06's band edges", "program": "VASP 6.6.1 for the supercells' structures, with our DFT code for their energies, our DFT code for the band edges and the permittivity, and pydefect 0.10.1 for the correction", "known_error": "This sort of defect wasn't checked systematically, but donors' levels deeper than 0.1 eV were 0.4 eV from measured ones on average, and anion vacancies' 0.6 eV; formation energies were 0.5 eV off for Schottky and Frenkel pairs, nearly all in halides, and a like calculation of neutral oxygen vacancies was 0.8 eV off. All those tests but the oxygen vacancies' had VASP's energies for the supercells, and not our DFT code's. The cells weren't relaxed again in our DFT code, which would usually change the energies only slightly."}, "notes": ["Charges from +2 to −2 were calculated, in a supercell of 116 atoms whose images lie 10.3 Å apart. There, at one mean-value k-point, away from Γ, VASP relaxed 16 defect structures with PBEsol, and then, with r²SCAN+rVV10, the best at each charge that the defect held. A relaxation stops, often at its first step in the second functional, once it is predicted to gain under 4 meV more in the first or 8 meV in the second, and that gain is counted. One that runs out of steps may have up to 50 meV left. The size correction (after Kumagai and Oba) uses a static permittivity of 4.7 to 6.5 by axis.", "An electron that might trap itself beside it wasn't sought. Only the nearest neighbours are listed, so longer bonds may be left out. HSE06 often makes so wide a gap too narrow, by a few tenths of an eV or, in the widest, by over 2 eV, so levels may lie further from one edge or both than is given, and one just inside the true gap may be missed. The edges' error also passes into the formation energies of charged states, and of those with a shallow or localised carrier.", "The remaining notes are on the crystal's structure and ground state.", "The gap in r²SCAN+rVV10 is typically 20 to 30% too narrow, by our tests."], "caution": "Some of these results are doubtful; see the notes after them.", "structure": {"cell": {"a": 5.76, "b": 7.15, "c": 8.66, "alpha": 75.14, "beta": 77.95, "gamma": 89.74}, "sites": [["Cd", "1a", 0, 0, 0], ["C", "2i", 0.0767, 0.2039, 0.5646], ["C", "2i", 0.4949, 0.2272, 0.0258], ["O", "2i", 0.3088, 0.5721, 0.6831], ["N", "2i", 0.1527, 0.8458, 0.4002], ["N", "2i", 0.1701, 0.3281, 0.4224], ["N", "2i", 0.3062, 0.1471, 0.0765], ["H", "2i", 0.0651, 0.3797, 0.3423], ["H", "2i", 0.2255, 0.9452, 0.2947], ["H", "2i", 0.2567, 0.7861, 0.4793], ["H", "2i", 0.2858, 0.593, 0.7922], ["H", "2i", 0.3061, 0.4312, 0.6999], ["H", "2i", 0.3475, 0.3639, 0.39], ["S", "2i", 0.2424, 0.6621, 0.0414], ["S", "2i", 0.2591, 0.1133, 0.6981]], "relaxed_in": "r²SCAN+rVV10", "starting_structure": "a measured one from the Crystallography Open Database"}, "values": {"host_band_gap_eV": 4.73, "stable_charges": [0], "further_charges_may_be_stable": true, "transition_levels": [], "formation_energy_with_fermi_level_at_valence_band_top_eV": {"0": 0.53}, "formation_energy_with_fermi_level_in_mid_gap_eV": 0.53, "growth_for_these_energies": {"chemical_potentials_from_elements_at_0_K_eV": {"S": 0.0, "O": -2.33}, "in_equilibrium_with": ["the phases into which the crystal would decompose, in its place", "elemental C", "elemental S", "solid C₃H₆N₆", "solid (NH₄)₂S₅ from the Materials Project", "solid NH₄CH₂O₂N from the Materials Project"]}}, "ground_state": {"method": "r²SCAN+rVV10", "program": "our DFT code", "energy_above_hull_meV_per_atom": 88, "magnetic_order": "none"}, "notes_on_the_results": {"notes": ["Aligned by the mean electrostatic potential, HSE06's valence-band top lies 0.42 eV below r²SCAN+rVV10's, and its conduction-band bottom 0.37 eV above r²SCAN+rVV10's, whose gap is 3.94 eV with the supercell's settings. Unless it is said below, a deep level stays put while those edges move, so its depth changes by that edge's shift.", "The formation energies and levels are from single points in our DFT code with r²SCAN+rVV10, at the same k-point, on the structures that VASP relaxed: the perfect cell's and the defect's at charges of 0, −1 and −2, and also as the trapped hole distorts it. The elements' energies are our DFT code's too, as the chemical potentials are. The structures, the spins, the orbitals that decide which states count and the relaxation that follows a capture are VASP's. So are r²SCAN's own gap and band edges above, and the energy by which the perfect crystal traps a carrier, which therefore compares only roughly with the energies here.", "At a charge of 0, it has 2 H at 1.36 Å, where O had 2 H at 0.98 Å. At a charge of −2, it has 1 H at 1.34 Å, where O had 2 H at 0.98 Å (of which 1 H is now 2.98 Å away), and one H atom has moved 3.2 Å away from the defect's site. At a charge of +1 the defect has the localised hole. 78% of its orbital is on one S, with 9% on another S nearby. The first S's bond to C, of 1.72 Å, lengthens by 0.02 Å, and its bond to Cd, of 2.67 Å, lengthens by 0.65 Å. The S moves 0.41 Å relative to those neighbours.", "By these energies the crystal can't form from H₂, N₂ and O₂ at 1000 K and 1 bar (−0.71 eV for H, −1.03 eV for N and −1.10 eV for O), so, of the growths that its competing phases allow, the one that needs the least of those gases is taken, whether or not it is the best. These energies put the crystal 86 meV per atom above its competing phases of other formulas, so it is taken as level with them, which narrows the chemical potentials' range or fixes them.", "The following capture's numbers are only for information, and aren't settled, since the energy of one of its two charges isn't. At a charge of +1 the defect can capture an electron from the conduction-band bottom, which frees 4.04 eV. The atoms then move, by 6.7 amu^½ Å in mass-weighted distance, and give 0.97 eV to phonons, so the emission peaks at 3.07 eV. Of that relaxation, 0.23 eV is the correction for the cell's size, mostly for the ions' polarisation beyond it. The motion and its forces are only those within the cell. By the forces that set off that motion, the phonons' mean energy is 71 meV, and so the Huang–Rhys factor is 14. That makes the band 0.62 eV wide at half its height in the cold, and 0.66 eV at 300 K. The two states' parabolas cross 2.4 eV up, which is the classical barrier to capture without light. Any error in HSE06's gap passes into these energies.", "At a charge of −2, but for the move of the conduction-band bottom to HSE06's, electrons are bound hardly more deeply than in the perfect crystal, if at all, and may lie on the host. So that charge isn't counted. A hole traps itself beside it by 0.69 eV, and in the perfect crystal by 0.56 eV, both by VASP, so the defect hardly binds it, and the energy and levels at a charge of +1 aren't counted. Whether a charge more negative than 0 is stable isn't known, since that turns on an energy that this method can't give.", "These numbers aren't settled, and are only for information. With the Fermi level at the valence-band top, the formation energy came out at −0.16 eV at a charge of +1, 5.38 eV at −1 and 8.96 eV at −2. A localised carrier's energy is from an orbital of the distorted cell without it, and moves with its band edge from r²SCAN to HSE06. Counted from the valence-band top, the runs put the level (+1/0) at 0.69 eV and the level (0/−2) at 4.21 eV.", "No growth is in equilibrium with so unstable a crystal. Its own atoms' chemical potentials are on average 0.09 eV higher than those that are used, and one element's may be many times that, which would shift the formation energies, but not the levels. The supercell's shape and volume were held, and the strain around this S reaches its images, so the formation energies may be too high or too low.", "The remaining notes are on the crystal's structure and ground state.", "Its volume ends 5% smaller than in the measured structure from which it began. The calculation leaves out thermal and zero-point expansion."]}, "run_times": {"this_property": ["Our DFT code, r²SCAN single point, 2 runs (29 atoms): 7 s (36 k-points) and 13 s (128 k-points) on 16 vCPUs (AMD EPYC).", "Our DFT code, r²SCAN single point with band energies, 4 runs (29 atoms, 36 k-points): from 8 s (bands at 45 k-points) to 11 s (bands at 71 k-points) on 16 vCPUs (AMD EPYC), summing to 38 s.", "Our DFT code, HSE06 single point with band energies (29 atoms, 18 k-points, bands at 5 k-points): 1.9 min on 16 vCPUs (AMD EPYC).", "Our DFT code, r²SCAN single point with band energies (29 atoms, 60 k-points, bands at 4 k-points): 8 s on 16 vCPUs (AMD EPYC).", "Our DFT code, r²SCAN DFPT Γ-point phonons, permittivity and Born charges with their ground state (29 atoms, 36 k-points, further k-points of its own for the field's response): 68 s on 16 vCPUs (AMD EPYC).", "pydefect, finite-size charge corrections, 25 runs: 2 to 6 s each on 4 vCPUs, summing to 74 s.", "Our DFT code, r²SCAN+rVV10 single point, 5 runs (116 atoms, 1 k-point): from 58 s (charged cell) to 2.2 min (spin-polarised, charged cell) on 4 vCPUs (Intel Xeon), summing to 6.7 min.", "Our DFT code, r²SCAN+rVV10 single point with band energies, 2 runs (29 atoms, 60 k-points): 19 s (bands at 4 k-points) and 58 s (bands at 14 k-points) on 4 vCPUs (Intel Xeon).", "Its runs, timed or not, include those on the perfect crystal, and any on an element, but not those behind its hull of competing phases."]}}